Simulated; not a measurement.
{"film": "hydrogenated amorphous silicon carbonitride (SiCN:H) with 39% H", "gas": "CO", "method": "Plane-wave PAW DFT in VASP 6.6.1, at Γ, in fixed periodic cells with one neutral molecule or atom of the gas. The learned potential PET-MAD-S 1.6, with D3, proposed the sites and paths, and chose the optimiser's steps. Any structure here was then relaxed on r²SCAN+rVV10's own forces, with a cutoff of 400 eV and VASP's standard PAW datasets for most non-metals. Those settings also gave the vibrations, and leave multiple bonds such as N₂'s about 1% too long. Energies are single points at those structures, with more accurate datasets and a cutoff of 600 eV, in r²SCAN+rVV10, rev-vdW-DF2, PBE0-D3(BJ) and r²SCAN. The last lacks long-range dispersion, and any of them may prefer another site or path than the first's. Spin is assumed to be absent. Energies have no zero-point or thermal term, unless they say so.", "cells": "The film is modelled by 5 periodic cells, with no surface, which were chosen from 12 for a low energy and a wide gap. Each was built from chosen groups, with no dangling bond, by Wooten, Winer and Weaire's bond switching on our own rough springs, at a chosen 1.9 g/cm³, so its chemistry is assumed, and a deposited film has more defects. The learned potential PET-MAD-S 1.6 then relaxed each, with or without a brief anneal, and kept whichever of 50 or more local disturbances lowered it, and r²SCAN+rVV10 relaxed it to zero stress. This case tried 5 of them, with their atoms relaxed again in VASP.", "check_against_measurements": "This case has no verdict of its own. r²SCAN+rVV10's medians, with zero-point energy, were compared with measurements by marks that were set beforehand. For He, Ne, H₂, O₂, Ar and N₂ in plain, melt-quenched amorphous SiO₂ they're 0.07 eV from silica glass's heats of solution on average, and five bind too strongly. That passes the mark of 0.1 eV, but is 64% of their mean size, so it shows little more than that they're small. SiO₂ of ordinary density that was built by bond switching does the same.", "known_errors": "These are in r²SCAN+rVV10, with percentages of the values' mean size. A case's cells scatter by 0.12 eV (33%) on average, as a standard deviation, so a median of five is itself rough. In cells of 22 films, nearly all of light elements, eight k-points, relaxing at the final settings, or single points in a second code (our DFT code) each moved the value by at most 0.006 eV (under 2%) on average, as did eight copies of the cell with one molecule, in the learned potential. A harder search from another seed found a site more than 0.05 eV lower in 1 of 30 cells, by 0.38 eV (57% of that one).", "film_alone": {"atoms_in_a_cell": {"Si": 36, "N": 22, "C": 28, "H": 54}, "density_g_per_cm3": 1.9, "median_gap_at_Γ_eV": {"r²SCAN+rVV10": 3.89, "rev-vdW-DF2": 3.31, "PBE0-D3(BJ)": 5.46, "r²SCAN": 3.99}}, "definitions": "A cell's energy of solution is that of moving one molecule or atom from the vacuum to the lowest site found in that cell, and is negative where it binds. The gas has to stay whole, with no new covalent bond, though it may bind to a metal's ion, and H₂O, NH₃, HF and H₂ to any cation. The potential relaxed it from dozens of starts in each cell, and r²SCAN+rVV10 from the lowest few of those. A real film also has rare sites that cells so small lack, which could hold the first of a gas more tightly. The gas's vibrations are harmonic, with the film held. One whose force constant is negative or under 0.05 eV/Å² is listed as soft, and is raised to that wherever it's used. The film's strain energy is that of its atoms as they stand, with the gas taken away, minus the relaxed film's. Two of the film's atoms count as bonded up to 0.33 Å beyond their covalent radii's sum, but not a metal to a metal, Si or Ge, nor two cations that only share an edge. A bond is listed as broken or made only if their distance also changes by more than 0.5 Å.", "cells_with_a_value": 5, "doubts": ["Some of these results are doubtful; see the notes after them."], "free_gas_in_r²SCAN+rVV10": {"bonds_Å": [1.135], "wavenumbers_per_cm": [2190]}, "median_energy_of_solution_eV": {"r²SCAN+rVV10": -0.28, "rev-vdW-DF2": -0.29, "PBE0-D3(BJ)": -0.3, "r²SCAN": -0.08}, "methods_with_dispersion_agree": {"on_the_sign": true, "spread_eV": 0.02, "as_a_percent_of_r²SCAN+rVV10's": 7}, "r²SCAN+rVV10's_median_with_the_gas's_zero-point_energy_eV": -0.26, "by_cell": {"cell 1": {"energy_above_the_free_gas_eV": {"r²SCAN+rVV10": -0.28, "rev-vdW-DF2": -0.29, "PBE0-D3(BJ)": -0.3, "r²SCAN": -0.08}, "r²SCAN+rVV10": {"zero-point_energy_above_the_free_gas's_eV": 0.02, "gas's_wavenumbers_per_cm": ["soft", 40, 50, 70, 90, 2180], "gas's_bonds_Å": [1.137], "nearest_contacts_Å": "C···H 2.69, O···H 2.92, C···H 2.94, C···H 2.95, O···H 3.02, O···H 3.06", "gas's_Bader_charge": -0.02, "from_its_centre_to_the_untouched_film's_nearest_atom_Å": 2.79, "film's_largest_move_Å": "H 0.05", "film's_strain_energy_eV": 0.0, "film's_bonds_changed": "none", "gas's_atoms_from_its_centre_Å": "O -0.15 -0.20 0.42; C 0.21 0.27 -0.56", "film's_atoms_within_4_Å_of_that_centre": "H 2.81 -0.04 0.06; H -2.64 -0.08 -1.20; H -1.90 2.10 0.81; H 0.86 2.88 0.97; H 1.99 -1.19 2.36; H -2.35 -2.38 -0.39; H -3.15 -0.16 1.34; H 2.64 1.57 -1.60; H -0.20 -1.33 3.22; H 0.77 1.72 2.93; C 3.71 0.25 0.62; H 3.40 0.37 1.67; H 1.32 1.85 -3.07; N -2.50 2.88 0.53; C -3.40 0.00 -1.99"}}, "cell 2": {"energy_above_the_free_gas_eV": {"r²SCAN+rVV10": -0.31, "rev-vdW-DF2": -0.29, "PBE0-D3(BJ)": -0.33, "r²SCAN": -0.09}, "r²SCAN+rVV10": {"zero-point_energy_above_the_free_gas's_eV": 0.03, "gas's_wavenumbers_per_cm": ["soft", 70, 100, 100, 170, 2180], "gas's_bonds_Å": [1.136], "nearest_contacts_Å": "C···H 2.69, C···H 2.75, C···H 2.76, O···H 2.80, O···H 2.85, O···H 2.88", "gas's_Bader_charge": -0.02, "from_its_centre_to_the_untouched_film's_nearest_atom_Å": 2.78, "film's_largest_move_Å": "H 0.10", "film's_strain_energy_eV": 0.01, "film's_bonds_changed": "none", "gas's_atoms_from_its_centre_Å": "O 0.31 0.36 0.10; C -0.42 -0.48 -0.13", "film's_atoms_within_4_Å_of_that_centre": "H 2.44 -1.27 -0.72; H -2.11 1.87 0.47; H 0.02 -1.82 2.43; H -0.82 2.98 -0.01; H -2.33 -1.19 1.71; H 2.85 0.32 -1.34; H 0.73 -1.11 -2.95; H -1.85 -2.40 -1.36; H -3.27 0.14 -0.62; H -1.88 -2.74 0.45; N 1.08 -3.16 0.51; C 3.25 -0.55 -0.81; C -1.80 2.93 0.46; H 3.54 -0.23 0.20; Si 1.02 -2.88 2.20; H 2.02 0.09 3.25; C 0.40 -2.06 -3.37; H -1.73 3.27 1.49"}}, "cell 3": {"energy_above_the_free_gas_eV": {"r²SCAN+rVV10": -0.19, "rev-vdW-DF2": -0.13, "PBE0-D3(BJ)": -0.19, "r²SCAN": 0.07}, "r²SCAN+rVV10": {"zero-point_energy_above_the_free_gas's_eV": 0.04, "gas's_wavenumbers_per_cm": [70, 80, 120, 150, 170, 2160], "gas's_bonds_Å": [1.138], "nearest_contacts_Å": "C···H 2.45, O···H 2.54, O···H 2.58, O···H 2.65, O···H 2.68, C···H 2.70", "gas's_Bader_charge": -0.04, "from_its_centre_to_the_untouched_film's_nearest_atom_Å": 2.4, "film's_largest_move_Å": "H 0.35", "film's_strain_energy_eV": 0.03, "film's_bonds_changed": "none", "gas's_atoms_from_its_centre_Å": "O 0.16 -0.44 0.12; C -0.22 0.59 -0.16", "film's_atoms_within_4_Å_of_that_centre": "H 1.85 1.08 1.50; H -2.26 -1.29 0.38; H -0.16 0.54 -2.61; H 2.18 0.65 -1.40; H -1.23 -2.03 1.54; H -0.64 -2.85 -0.73; C -2.29 -1.81 1.35; N -2.07 1.03 2.31; H -3.21 0.91 0.17; H -0.54 -1.11 -3.16; H -1.04 3.26 0.25; H -3.17 -0.58 -1.24; N 3.10 -1.52 -0.23; C -0.10 -0.15 -3.46; C 2.07 2.04 1.96; H 1.11 2.53 2.19; Si 3.13 -0.47 -1.63; H 1.75 3.26 -0.25; Si -2.95 1.99 1.16; H 1.51 -3.40 0.80; H -1.64 1.51 3.10; Si -2.75 -0.53 2.67; C -1.17 -3.46 -1.47"}}, "cell 4": {"energy_above_the_free_gas_eV": {"r²SCAN+rVV10": -0.22, "rev-vdW-DF2": -0.18, "PBE0-D3(BJ)": -0.21, "r²SCAN": 0.02}, "r²SCAN+rVV10": {"zero-point_energy_above_the_free_gas's_eV": 0.03, "gas's_wavenumbers_per_cm": [60, 90, 130, 130, 160, 2150], "gas's_bonds_Å": [1.139], "nearest_contacts_Å": "O···H 2.52, C···H 2.54, O···H 2.56, C···H 2.57, O···H 2.61, O···H 2.65", "gas's_Bader_charge": -0.04, "from_its_centre_to_the_untouched_film's_nearest_atom_Å": 2.22, "film's_largest_move_Å": "H 0.52", "film's_strain_energy_eV": 0.05, "film's_bonds_changed": "none", "gas's_atoms_from_its_centre_Å": "O 0.36 0.15 0.30; C -0.48 -0.20 -0.40", "film's_atoms_within_4_Å_of_that_centre": "H -1.14 -0.85 2.25; H 0.83 -1.98 -1.70; H 0.36 2.74 -0.45; H 2.40 1.65 -0.10; H 2.91 -0.27 -0.03; H -1.43 1.17 -2.31; H 1.45 0.90 2.44; H -1.57 0.84 2.54; C -1.33 -0.12 3.03; C 0.47 3.02 -1.49; Si 0.50 -1.45 -3.04; C 1.02 0.42 -3.24; Si 1.76 1.95 -2.32; N 3.36 -0.95 -0.62; N 2.91 1.80 -0.97; H -0.52 2.96 -1.94; H -3.37 0.98 -0.82; H -3.45 -1.11 -0.91; H 2.01 2.91 1.24; H 1.93 -2.56 1.99; C 1.40 1.19 3.50; C -1.75 1.27 -3.35"}}, "cell 5": {"energy_above_the_free_gas_eV": {"r²SCAN+rVV10": -0.37, "rev-vdW-DF2": -0.38, "PBE0-D3(BJ)": -0.39, "r²SCAN": -0.15}, "r²SCAN+rVV10": {"zero-point_energy_above_the_free_gas's_eV": 0.02, "gas's_wavenumbers_per_cm": [40, 50, 60, 110, 140, 2170], "gas's_bonds_Å": [1.138], "nearest_contacts_Å": "C···H 2.66, O···H 2.74, C···H 2.87, C···H 2.95, O···H 2.98, O···H 3.11", "gas's_Bader_charge": -0.02, "from_its_centre_to_the_untouched_film's_nearest_atom_Å": 2.96, "film's_largest_move_Å": "H 0.25", "film's_strain_energy_eV": 0.01, "film's_bonds_changed": "none", "gas's_atoms_from_its_centre_Å": "O -0.24 0.08 -0.41; C 0.33 -0.11 0.55", "film's_atoms_within_4_Å_of_that_centre": "H -1.06 -2.59 0.99; H -1.47 2.54 -0.57; H 2.20 2.17 0.58; H -3.12 0.74 0.01; H 1.83 0.71 2.59; H 1.29 0.08 -3.13; H 2.07 2.08 -1.70; N -1.69 1.47 2.57; H 1.64 -3.10 -0.25; N -1.95 2.94 0.22; H -0.17 -2.15 3.00; H -0.85 -3.15 -1.76; Si -1.33 2.99 1.80; H 0.66 3.03 -2.20; H 3.60 -0.80 1.45; H -3.24 -2.25 -0.44"}}}, "notes_on_the_results": {"doubts": ["The gas broke up or bonded to the film in 27 of the learned potential's 952 relaxations to a site. Those runs are left out. Many starts force it into tight places, so that share isn't a likelihood. Such a reaction could hold it more tightly, or carry it through in another form."]}, "run_times": ["r²SCAN+rVV10 relaxation and vibrations of the free gas, in VASP (2 atoms): 667 s on 16 vCPUs (AMD EPYC).", "single points in r²SCAN+rVV10, then rev-vdW-DF2, then r²SCAN, then PBE0-D3(BJ), in VASP, 16 runs (2 to 142 atoms): 187 to 1,278 s each on 16 vCPUs (AMD EPYC, Intel Xeon).", "r²SCAN+rVV10 relaxation of the film alone, in VASP, 8 runs (140 atoms): 214 to 438 s each on 16 vCPUs (AMD EPYC, Intel Xeon).", "the search for sites and paths with the learned potential PET-MAD-S 1.6, 5 runs (142 atoms): 2,375 to 7,355 s each on 16 vCPUs (AMD EPYC, Intel Xeon).", "r²SCAN+rVV10 relaxation of the gas at a site, in VASP, 20 runs (142 atoms): 188 to 830 s each on 16 vCPUs (AMD EPYC, Intel Xeon).", "r²SCAN+rVV10 search for the saddle at a top, in VASP, 15 runs (142 atoms): 394 to 1,105 s each on 16 vCPUs (AMD EPYC, Intel Xeon).", "r²SCAN+rVV10 relaxations from both sides of the highest top, in VASP, 5 runs (142 atoms): 1,343 to 2,288 s each on 16 vCPUs (AMD EPYC, Intel Xeon).", "single points in r²SCAN+rVV10, in VASP, 10 runs (140 atoms): 209 to 366 s each on 16 vCPUs (AMD EPYC, Intel Xeon).", "r²SCAN+rVV10 vibrations of the gas in the held film, in VASP, 10 runs (142 atoms): 613 to 1,354 s each on 16 vCPUs (AMD EPYC, Intel Xeon)."]}